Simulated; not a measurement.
{"formula": "CuMg30NbO32", "space_group": "P4/mmm", "property": "effective masses", "method": {"name": "r²SCAN without spin–orbit coupling or phonons, as the bare bands' conductivity masses, averaged over each edge's carriers at 300 K", "program": "The DFT code and BoltzTraP2 26.3.1"}, "notes": ["A carrier's mass is the harmonic mean over directions.", "The distance to the next band is the least at one k-point, among the states within 0.1 eV of the edge.", "A density-of-states mass gives the effective density of states at 300 K, and can lie under the conductivity mass where a band isn't parabolic.", "Values are capped at 50 mₑ. A heavier mass is only rough, and the interpolation's noise can make it far too light.", "The calculated cell is nearly 32 copies of a smaller one. That folds the bands, so the next band can be the same one, brought from another wavevector.", "The remaining notes are on the crystal's structure and ground state.", "r²SCAN binds monovalent Cu in oxides too weakly against divalent Cu and the metal, by about 0.1 eV for each Cu atom in our test against measurement. So it makes Cu₂O unstable against CuO and Cu, though the real one is stable.", "r²SCAN puts Cu's and Ag's filled d levels too high, so such a compound's gap is typically 0.8 to 1.5 eV too narrow, and can close."], "caution": "Some of these results are doubtful; see the notes after them.", "structure": {"cell": {"a": 8.468, "c": 8.433}, "sites": [["Cu", "1a", 0, 0, 0], ["Mg", "1c", 0.5, 0.5, 0], ["Mg", "1d", 0.5, 0.5, 0.5], ["Mg", "2e", 0, 0.5, 0.5], ["Mg", "2f", 0, 0.5, 0], ["Mg", "4j", 0.2486, 0.2486, 0], ["Mg", "4k", 0.2505, 0.2505, 0.5], ["Mg", "8s", 0.2554, 0, 0.2442], ["Mg", "8t", 0.2508, 0.5, 0.2496], ["Nb", "1b", 0, 0, 0.5], ["O", "2g", 0, 0, 0.2654], ["O", "2h", 0.5, 0.5, 0.2502], ["O", "4i", 0, 0.5, 0.2506], ["O", "4l", 0.2613, 0, 0], ["O", "4m", 0.261, 0, 0.5], ["O", "4n", 0.2515, 0.5, 0], ["O", "4o", 0.2516, 0.5, 0.5], ["O", "8r", 0.2487, 0.2487, 0.2499]], "relaxed_in": "r²SCAN", "starting_structure": "a calculated one from the Materials Project"}, "values": {"electron_mass_mₑ": 10, "electron_masses_by_direction_mₑ": {"in the ab plane": "over 50", "along c": 3.6}, "electron_density_of_states_mass_mₑ": 14, "effective_density_of_conduction_states_at_300_K_per_cm3": 1.4e+21, "distance_to_the_next_conduction_band_eV": 0.0, "hole_mass_mₑ": "over 50", "hole_masses_by_direction_mₑ": {"in the ab plane": "over 50", "along c": "over 50"}, "hole_density_of_states_mass_mₑ": 19, "effective_density_of_valence_states_at_300_K_per_cm3": 2e+21, "distance_to_the_next_valence_band_eV": 1.12}, "ground_state": {"method": "r²SCAN", "program": "dft", "energy_above_hull_meV_per_atom": 87, "magnetic_order": "none"}, "notes_on_the_results": {"notes": ["Electrons: 100 mₑ in the ab plane and 3.60 along c, with a harmonic mean of 10.1. Their density-of-states mass, with all bands and valleys, is 14.4 mₑ. Two bands meet at the edge, to within 5 meV.", "Holes: 54 mₑ in the ab plane and over 100000 along c, with a harmonic mean of 81. Their density-of-states mass, with all bands and valleys, is 18.7 mₑ. At the edge's own wavevector, the next band lies 1.17 eV lower. Among the states within 0.1 eV of the edge, that vertical distance falls to about 1.12 eV.", "The gap of these bands, 0.50 eV, is well under HSE06's with spin–orbit coupling, 1.76, so their edges may be other states than the real ones, or have other shapes.", "The remaining notes are on the crystal's structure and ground state.", "Another structure of this formula, one from the Materials Project in space group P4/mmm too but with its atoms arranged differently, lies 12 meV per atom below the crystal."], "on_the_method": {"known_error": "We have no test on bands as narrow as its electrons' and holes', whose masses depend strongly on the functional, and whose real carriers often hop as small polarons."}}, "run_times": {"this_property": ["r²SCAN single point with band energies, 5 runs (64 atoms, 36 k-points): from 26 s (bands at 18 k-points) to 5.5 min (bands at 320 k-points) on 16 vCPUs (Intel Xeon), summing to 12 min.", "BoltzTraP2, band interpolation and Boltzmann transport (64 atoms, 4 bands, 111 irreducible k-points): 2 s on 4 vCPUs (AMD EPYC).", "Together these used 3.2 vCPU-hours."]}}